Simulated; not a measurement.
{"formula": "TbAsSe", "space_group": "Pnma", "property": "surface energy and work function", "of": {"face": "(0 1 0)", "termination": "TbAsSe, with TbAsSe at 1.95 Å beneath it as cut"}, "method": {"name": "r²SCAN on a slab", "program": "our DFT code", "known_error": "In our r²SCAN tests, work functions were 0.2 eV too low on average and up to 0.7 (37 faces of 16 crystals), and five elements' mean surface energies within 21% of measurement; compounds' are untested."}, "notes": ["The surface stress is rough: in our test on one face of a metal, it went from 0.8 to 1.9 N/m with the mesh and the thickness.", "The cut breaks 11.5 Tb–Se (2.89 to 2.90 Å), 5.8 Tb–As (3.17 Å) and 2.9 As–As (2.56 Å) bonds per nm², besides 2.9 As–As (3.01 Å) contacts, for the two new faces together.", "The slab is bare and stoichiometric. A learned potential (PET-OMat) chose its cut and starting positions, from which r²SCAN relaxed it. A reconstruction may have been missed, and no other thickness was tried.", "The remaining notes are on the crystal's structure and ground state.", "Tb is calculated as trivalent, with its 4f electrons held in the core, so their moment and levels are left out. Its PAW file is pslibrary's, regenerated with an added f projector that was set by agreement with VASP."], "caution": "The crystal's structure or ground state is in some doubt; see the notes after the results.", "structure": {"cell": {"a": 17.548, "b": 3.9, "c": 3.949}, "sites": [["Tb", "4c", 0.1397, 0.25, 0.2331], ["As", "4c", 0.0019, 0.25, 0.7105], ["Se", "4c", 0.3126, 0.25, 0.2355]], "relaxed_in": "r²SCAN", "starting_structure": "a calculated one from the Materials Project", "slab": {"atoms": 36, "thickness_A": 11.7, "surface_cell": {"a": 3.95, "b": 17.55, "gamma": 90.0}}}, "values": {"surface_energy_J_per_m2": 1.0, "work_function_eV": 4.78, "tensile_surface_stress_averaged_over_directions_N_per_m": 1.2, "outer_atoms_move_out_from_slab_middle_A": {"Tb": -0.3, "As": -0.01, "Se": 0.3}}, "ground_state": {"method": "r²SCAN", "program": "our DFT code", "energy_above_hull_meV_per_atom": 0, "magnetic_order_without_4f_moments": "none"}, "notes_on_the_results": {"notes": ["The slab has a gap of 0.16 eV, at whose middle the Fermi level is taken.", "The remaining notes are on the crystal's structure and ground state.", "The ground state's bands, in r²SCAN, touch or overlap only slightly, and that functional can close a real gap."]}, "run_times": {"this_property": ["The learned potential PET-OMat, first guess at the structure, which DFT may not use (12 atoms): 11 s on 4 vCPUs (Intel Xeon).", "The learned potential PET-OMat, screening and relaxations of candidate slabs, 3 runs (at most 128 atoms): from 58 s (1 face) to 2.6 min (12 faces) on 16 vCPUs, summing to 4.5 min.", "Our DFT code, r²SCAN relaxation in a fixed cell, 3 runs (cell with vacuum, 6 steps): from 26 s (12 atoms, 100 k-points) to 1.8 min (36 atoms, 30 k-points) on 16 vCPUs (Intel Xeon), summing to 3.7 min.", "Our DFT code, r²SCAN single point, 6 runs: from 38 s (12 atoms, 196 k-points, cell with vacuum) to 83 s (36 atoms, 56 k-points, cell with vacuum) on 16 vCPUs (Intel Xeon), summing to 6.0 min.", "Our DFT code, r²SCAN single point with band energies, 2 runs (cell with vacuum): 42 s (12 atoms, 196 k-points, bands at 39 k-points) and 2.1 min (36 atoms, 56 k-points, bands at 21 k-points) on 16 vCPUs (Intel Xeon).", "Together these used 4.5 vCPU-hours.", "These runs were for 3 cuts of its faces together."]}}